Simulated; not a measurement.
{"formula": "Bi6WO12", "space_group": "R-3", "property": "surface energy and band edges", "of": {"face": "(1 1 -2 0)", "termination": "Bi, with O at 0.36 Å and BiO at 0.72 Å beneath it as cut"}, "method": {"name": "r²SCAN on a slab, with HSE06 for the band edges that are marked so", "program": "dft", "known_error": "In our tests on ten faces, ionisation energies were on average 0.4 eV off in HSE06 and 0.8 in r²SCAN, and up to 1.1 and 1.7 too low (MgO), and seven faces' affinities 0.3 and 0.4 eV off on average, and up to 0.9 and 1.2; the surface energy is untested."}, "notes": ["Layers, chains or molecules can stay where the learned potential left them, with forces under the limit, so the outer atoms' moves are unsure.", "The cut breaks only long contacts, 21.3 Bi–O (2.70 to 2.94 Å) per nm², for the two new faces together.", "The slab is bare and stoichiometric. A learned potential (PET-OMat) chose its cut and starting positions, from which r²SCAN relaxed it, with its middle held. A reconstruction may have been missed.", "The remaining notes are on the crystal's structure and ground state.", "With spin–orbit coupling a gap in r²SCAN is usually too narrow, so it needn't be nearer the real one than the gap without."], "values": {"surface_energy_J_per_m2": 0.27, "ionisation_energy_eV": 4.78, "electron_affinity_eV": 2.06, "ionisation_energy_hse06_eV": 5.2, "electron_affinity_hse06_eV": 1.78, "gap_at_face_eV": 2.71, "tensile_surface_stress_averaged_over_directions_N_per_m": 0.2, "outer_atoms_move_out_from_slab_middle_A": {"Bi": -0.14}}, "structure": {"cell": {"a": 10.446, "c": 9.353}, "sites": [["Bi", "18f", 0.0466, 0.2374, 0.6599], ["W", "3a", 0, 0, 0], ["O", "18f", 0.0409, 0.1686, 0.8835], ["O", "18f", 0.0393, 0.1994, 0.3861]], "relaxed_in": "r²SCAN", "starting_structure": "a calculated one from the Alexandria database", "slab": {"atoms": 57, "thickness_A": 15.7, "surface_cell": {"a": 6.79, "b": 8.67, "gamma": 106.7}}}, "ground_state": {"method": "r²SCAN", "program": "dft", "energy_above_hull_meV_per_atom": 13, "magnetic_order": "none"}, "notes_on_the_results": {"notes": ["The values leave out spin–orbit coupling, which takes the crystal's gap from 2.71 to 2.18 eV, and can move both band edges.", "The remaining notes are on the crystal's structure and ground state.", "Without spin–orbit coupling, a wide gap in r²SCAN of an oxide of Bi is typically within about 10% of the measured edge of absorption."]}, "run_times": {"this_property": ["The learned potential PET-OMat, first guess at the structure, which DFT may not use (19 atoms): 10 s on 4 vCPUs (AMD EPYC).", "The learned potential PET-OMat, screening and relaxations of candidate slabs, 3 runs (at most 128 atoms): from 90 s (1 face) to 6.5 min (14 faces) on 16 vCPUs, summing to 9.7 min.", "r²SCAN relaxation in a fixed cell, 6 runs (cell with vacuum): from 20 s (38 atoms, 6 k-points, 6 steps) to 2.6 min (171 atoms, 2 k-points, 7 steps) on 16 vCPUs (AMD EPYC), summing to 7.4 min.", "r²SCAN single point, 9 runs: from 14 s (19 atoms, 78 k-points) to 2.1 min (171 atoms, 6 k-points, cell with vacuum) on 16 vCPUs (AMD EPYC), summing to 6.5 min.", "r²SCAN single point, 3 runs: from 16 s (19 atoms, 48 k-points) to 29 s (38 atoms, 4 k-points, cell with vacuum) on 4 vCPUs (AMD EPYC), summing to 62 s.", "r²SCAN single point with band energies, 3 runs (cell with vacuum): from 44 s (57 atoms, 9 k-points, bands at 20 k-points) to 4.3 min (171 atoms, 6 k-points, bands at 14 k-points) on 16 vCPUs (AMD EPYC), summing to 6.4 min.", "r²SCAN single point with band energies, 2 runs (19 atoms, bands at 1 k-point): 8 s (3×3×3 k-mesh) and 13 s (54 k-points) on 4 vCPUs (AMD EPYC).", "HSE06 single point with band energies (19 atoms, 54 k-points, bands at 4 k-points): 43 s on 16 vCPUs (AMD EPYC).", "HSE06 single point, 2 runs (cell with vacuum): 34 min (76 atoms, 4 k-points) and 69 min (114 atoms, 2 k-points) on 32 vCPUs.", "HSE06 single point (38 atoms, 4 k-points, cell with vacuum): 11 min on 16 vCPUs (AMD EPYC).", "Together these used 66 vCPU-hours.", "These runs were for 3 cuts of its faces together."]}}